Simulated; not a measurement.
{"formula": "Pd2NbIn", "space_group": "P4/mmm", "property": "relaxed structure and formation energy", "method": {"name": "r²SCAN", "program": "dft", "known_error": "On alloys and other crystals with few anions or none in our tests, it missed measured formation enthalpies by 0.05 eV per atom and volumes by 1.5% on average. Its competing phases and elements may have used any of our builds. Put on one zero, their energies agreed within 0.13 meV per atom in nine of ten, but about one magnetic run in fifty ended in another state."}, "notes": ["A learned potential took the relaxation's first steps, and DFT finished it. No distortion of lower symmetry was looked for, except any that an order of spins or orbitals brings, so the crystal may be unstable against one.", "The hull is built from a list of measured and predicted phases of these elements, in the same method. Most of those were relaxed by a learned potential and then loosely by DFT, which in a few left the potential's cell as it was.", "In our tests the cohesive energies of 22 transition metals missed by 0.4 eV per atom on average, and a compound carries its elements' errors in proportion.", "The states at the Fermi level are averaged over about 0.1 eV.", "Our list of phases has no other structure of this formula, so none was compared."], "values": {"formation_energy_eV_per_atom": -0.387, "energy_above_hull_meV_per_atom": 74, "cohesive_energy_eV_per_atom": 4.64, "band_gap_eV": 0.0, "states_at_fermi_level_per_eV_per_atom": 0.65, "unenhanced_sommerfeld_coefficient_mJ_per_K2_per_mol_of_atoms": 1.53, "density_g_per_cm3": 10.41, "volume_Å3_per_atom": 16.77, "magnetic_order": "none", "dimensions_of_bonding": 3, "is_polar": false, "nearest_neighbours_Å": {"Pd–Nb": 2.83, "Pd–In": 2.85}, "neighbours": {"Pd": "4 Nb at 2.83 Å, 4 In at 2.85 Å and 4 Pd at 2.95 Å [cuboctahedron]", "Nb": "8 Pd at 2.83 Å and 4 Nb at 2.95 Å [cuboctahedron]", "In": "8 Pd at 2.85 Å and 4 In at 2.95 Å [cuboctahedron]"}, "shortest_distances_of_other_pairs_Å": {"Nb–In": 3.85}, "lowest_mixture_of_other_formulas": [{"formula": "Pd13In9", "space_group": "P-3m1", "share_of_atoms": 0.412, "formation_energy_eV_per_atom": -0.588, "structure_is_by_analogy": true}, {"formula": "Nb2PdIn", "space_group": "Pmma", "share_of_atoms": 0.325, "formation_energy_eV_per_atom": -0.318, "structure_is_from": "Alexandria"}, {"formula": "NbPd2", "space_group": "Immm", "share_of_atoms": 0.263, "formation_energy_eV_per_atom": -0.436, "structure_is_from": "the Materials Project"}], "energy_above_that_mixture_meV_per_atom": 74}, "structure": {"cell": {"a": 2.952, "c": 7.698}, "sites": [["Pd", "2g", 0, 0, 0.2486], ["Nb", "1c", 0.5, 0.5, 0], ["In", "1d", 0.5, 0.5, 0.5]], "relaxed_in": "r²SCAN", "before_relaxation": {"source": "a calculated one from the Alexandria database", "space_group": "P4/mmm", "cell": {"a": 2.956, "c": 7.873}, "sites": [["Pd", "2g", 0, 0, 0.2463], ["Nb", "1c", 0.5, 0.5, 0], ["In", "1d", 0.5, 0.5, 0.5]]}}, "notes_on_the_results": {"notes": ["The formation energy is relative to fcc Pd (ferromagnetic in r²SCAN, unlike the real metal; the moments lower that metal by about 10 meV per Pd atom), bcc Nb and tetragonal In.", "No lower state came from starting with parallel or opposed spins."]}, "run_times": {"relaxation_and_ground_state": ["The learned potential PET-MAD, first guess at the structure, which DFT may not use (4 atoms): 12 s on 4 vCPUs (AMD EPYC).", "r²SCAN single point, 11 runs: from 4 s (4 atoms, 128 k-points, spin-polarised) to 18 s (8 atoms, 288 k-points, spin-polarised, light settings) on 4 vCPUs, summing to 1.7 min.", "r²SCAN relaxation (4 atoms, 588 k-points, 5 steps): 8 s on 4 vCPUs (AMD EPYC).", "r²SCAN relaxation (4 atoms, 2,904 k-points, 6 steps): 8 s on 16 vCPUs (AMD EPYC).", "r²SCAN single point with band energies (4 atoms, 845 k-points, bands at 286 k-points): 13 s on 4 vCPUs (Intel Xeon).", "Together these used 11 vCPU-minutes."]}}